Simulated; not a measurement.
{"series": "Adatoms on monolayer GaSe", "what_changes": "what is put in", "about": "These values are gathered from the members' own records, and the series may have further members that aren't given here. A pair of members is compared in the methods that have both. The methods disagree on it if two put it in opposite orders, each by more than any stated margin, and it's otherwise too close to tell if one is within that margin. Signs are counted likewise. A percentage is null where the mean size is within the margin. Agreement between methods doesn't show that they're right.", "quantities": [{"quantity": "the neutral defect's formation energy, with every element from its own phase, in eV", "methods_and_checks": ["Plane-wave DFT, of single defects or pairs in free-standing monolayers, in cells of 72 to 252 sites at Γ, with no spin–orbit coupling. Each charge's lowest shape and spin was searched for, and charged cells are corrected to a lone defect. HSE06, r²SCAN+rVV10 and rev-vdW-DF2 are relaxed on their own lattices. The screened hybrid, whose exact exchange follows the sheet's screening, is a single point on HSE06's structure. X_Y is X on a site of Y, v a vacancy, ad an adatom and i an interstitial. The levels missed their lab check, by about 15% of the gap against 12 that were measured on substrates, and ordered those no better than chance. HSE06's type of doping was right in 24 of 26 cases. No formation energy was checked against a measurement."], "members": [{"member": "H_ad", "note": "At the charge 0 the same atoms were 0.3 eV lower as another defect, in HSE06, which isn't counted.", "HSE06": 1.98, "r²SCAN+rVV10": 1.96, "rev-vdW-DF2": 1.82}, {"member": "Li_ad", "note": "In rev-vdW-DF2 a carrier spreads over the cell, unlike in HSE06.", "HSE06": 0.52, "r²SCAN+rVV10": 0.46, "rev-vdW-DF2": 0.05}, {"member": "C_ad", "note": "At the charge 0 the same atoms were 1.4 eV lower as another defect, in HSE06, which isn't counted.", "HSE06": 5.54, "r²SCAN+rVV10": 5.47, "rev-vdW-DF2": 5.42}, {"member": "N_ad", "note": "At the charge 0, r²SCAN+rVV10 has another shape or spin than HSE06, and rev-vdW-DF2 starts from that. At the charge 0 the same atoms were 1.6 eV lower as another defect, in HSE06, which isn't counted.", "HSE06": 3.81, "r²SCAN+rVV10": 3.59, "rev-vdW-DF2": 3.46}, {"member": "O_ad", "note": "At the charge 0 the same atoms were 2.3 eV lower as another defect, in HSE06, which isn't counted.", "HSE06": -0.02, "r²SCAN+rVV10": -0.15, "rev-vdW-DF2": -0.3}, {"member": "F_ad", "note": "In HSE06 the neutral adatom has moved one of the sheet's atoms 1.6 Å off its site, so this isn't a plain adatom's value. At the charge 0 the same atoms were 0.3 eV lower as another defect, in HSE06, which isn't counted.", "HSE06": -1.43, "r²SCAN+rVV10": -1.51}, {"member": "Na_ad", "note": "A carrier spreads over the cell, so this value depends on the cell's size. In r²SCAN+rVV10 it moves by +0.02 eV from Γ to the zone's boundary. At the charge 0, r²SCAN+rVV10 has another shape or spin than HSE06, and rev-vdW-DF2 starts from that.", "HSE06": 0.46, "r²SCAN+rVV10": 0.33, "rev-vdW-DF2": -0.11}, {"member": "Al_ad", "note": "In rev-vdW-DF2 a carrier spreads over the cell, unlike in HSE06.", "HSE06": 2.77, "r²SCAN+rVV10": 2.91, "rev-vdW-DF2": 2.21}, {"member": "Si_ad", "HSE06": 3.55, "r²SCAN+rVV10": 3.68, "rev-vdW-DF2": 3.17}, {"member": "P_ad", "note": "At the charge 0, r²SCAN+rVV10 has another shape or spin than HSE06, and rev-vdW-DF2 starts from that. At the charge 0 the same atoms were 1.1 eV lower as another defect, in HSE06, which isn't counted.", "HSE06": 2.77, "r²SCAN+rVV10": 2.84, "rev-vdW-DF2": 2.54}, {"member": "S_ad", "note": "In HSE06 the neutral adatom has moved one of the sheet's atoms 1.5 Å off its site, so this isn't a plain adatom's value.", "HSE06": 1.36, "r²SCAN+rVV10": 1.46, "rev-vdW-DF2": 1.27}, {"member": "Cl_ad", "note": "In HSE06 the neutral adatom has moved one of the sheet's atoms 1.7 Å off its site, so this isn't a plain adatom's value.", "HSE06": 0.21, "r²SCAN+rVV10": 0.1, "rev-vdW-DF2": 0.14}, {"member": "K_ad", "note": "A carrier spreads over the cell, so this value depends on the cell's size. In r²SCAN+rVV10 it moves by +0.03 eV from Γ to the zone's boundary. At the charge 0, r²SCAN+rVV10 has another shape or spin than HSE06, and rev-vdW-DF2 starts from that.", "HSE06": -0.11, "r²SCAN+rVV10": -0.27, "rev-vdW-DF2": -0.69}, {"member": "Ti_ad", "note": "In HSE06 the neutral adatom has moved one of the sheet's atoms 1.6 Å off its site, so this isn't a plain adatom's value. At the charge 0 the same atoms were 0.3 eV lower as another defect, in HSE06, which isn't counted.", "HSE06": 2.11, "r²SCAN+rVV10": 2.19, "rev-vdW-DF2": 1.95}, {"member": "Cr_ad", "note": "Its reservoir is a metal that HSE06 suits poorly.", "HSE06": 2.3, "r²SCAN+rVV10": 2.81, "rev-vdW-DF2": 3.03}, {"member": "Co_ad", "note": "Its reservoir is a metal that HSE06 suits poorly. At the charge 0, r²SCAN+rVV10 has another shape or spin than HSE06, and rev-vdW-DF2 starts from that.", "HSE06": 2.27, "r²SCAN+rVV10": 2.69, "rev-vdW-DF2": 2.46}, {"member": "Ni_ad", "note": "Its reservoir is a metal that HSE06 suits poorly. At the charge 0 the same atoms were 0.6 eV lower as another defect, in HSE06, which isn't counted.", "HSE06": 2.06, "r²SCAN+rVV10": 2.47, "rev-vdW-DF2": 2.13}, {"member": "Cu_ad", "note": "In HSE06 the neutral adatom has moved one of the sheet's atoms 1.3 Å off its site, so this isn't a plain adatom's value. At the charge 0 the same atoms were 0.2 eV lower as another defect, in r²SCAN+rVV10, which isn't counted.", "HSE06": 2.21, "r²SCAN+rVV10": 2.54, "rev-vdW-DF2": 2.26}, {"member": "Ga_ad", "note": "In rev-vdW-DF2 a carrier spreads over the cell, unlike in HSE06.", "HSE06": 2.06, "r²SCAN+rVV10": 2.22, "rev-vdW-DF2": 1.57}, {"member": "Se_ad", "note": "At the charge 0 the same atoms were 0.9 eV lower as another defect, in HSE06, which isn't counted.", "HSE06": 1.51, "r²SCAN+rVV10": 1.58, "rev-vdW-DF2": 1.51}, {"member": "Mo_ad", "note": "In HSE06 the neutral adatom has moved one of the sheet's atoms 1.3 Å off its site, so this isn't a plain adatom's value.", "HSE06": 4.03, "r²SCAN+rVV10": 4.25, "rev-vdW-DF2": 4.16}, {"member": "Ru_ad", "note": "Its reservoir is a metal that HSE06 suits poorly. At the charge 0, r²SCAN+rVV10 has another shape or spin than HSE06, and rev-vdW-DF2 starts from that. At the charge 0 the same atoms were 0.5 eV lower as another defect, in HSE06, which isn't counted.", "HSE06": 3.14, "r²SCAN+rVV10": 3.71, "rev-vdW-DF2": 3.65}, {"member": "Ag_ad", "HSE06": 2.13, "r²SCAN+rVV10": 2.5, "rev-vdW-DF2": 2.1}, {"member": "In_ad", "note": "In rev-vdW-DF2 a carrier spreads over the cell, unlike in HSE06.", "HSE06": 1.75, "r²SCAN+rVV10": 1.81, "rev-vdW-DF2": 1.3}, {"member": "Sn_ad", "HSE06": 2.62, "r²SCAN+rVV10": 2.61, "rev-vdW-DF2": 2.39}, {"member": "Sb_ad", "note": "At the charge 0, r²SCAN+rVV10 has another shape or spin than HSE06, and rev-vdW-DF2 starts from that.", "HSE06": 2.46, "r²SCAN+rVV10": 2.59, "rev-vdW-DF2": 2.66}, {"member": "Hf_ad", "note": "In HSE06 the neutral adatom has moved one of the sheet's atoms 1.8 Å off its site, so this isn't a plain adatom's value. At the charge 0 the same atoms were 0.9 eV lower as another defect, in HSE06, which isn't counted.", "HSE06": 2.4, "r²SCAN+rVV10": 2.43, "rev-vdW-DF2": 2.14}, {"member": "W_ad", "note": "At the charge 0 the same atoms were 0.4 eV lower as another defect, in HSE06, which isn't counted.", "HSE06": 5.08, "r²SCAN+rVV10": 5.12, "rev-vdW-DF2": 4.48}, {"member": "Pt_ad", "note": "Its reservoir is a metal that HSE06 suits poorly.", "HSE06": 1.63}, {"member": "Au_ad", "note": "At the charge 0, r²SCAN+rVV10 has another shape or spin than HSE06, and rev-vdW-DF2 starts from that.", "HSE06": 2.5, "r²SCAN+rVV10": 2.89, "rev-vdW-DF2": 2.46}, {"member": "Bi_ad", "note": "At the charge 0, r²SCAN+rVV10 has another shape or spin than HSE06, and rev-vdW-DF2 starts from that.", "HSE06": 2.26, "r²SCAN+rVV10": 2.31, "rev-vdW-DF2": 2.49}]}, {"quantity": "the (+1/0) level, in eV above the middle of each method's own gap"}, {"quantity": "the (0/-1) level, in eV above the middle of each method's own gap"}]}